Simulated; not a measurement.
{"formula": "SmCoIn5", "space_group": "P4/mmm", "property": "surface energy and work function", "of": {"face": "(1 1 2)", "termination": "2 In, with SmCoIn at 0.29 Å beneath it as cut"}, "method": {"name": "r²SCAN on a slab", "program": "our DFT code", "known_error": "In our r²SCAN tests, work functions were 0.2 eV too low on average and up to 0.7 (37 faces of 16 crystals), and five elements' mean surface energies within 21% of measurement; compounds' are untested."}, "notes": ["The slab has no spin, so any moment that Co would take up at the face is left out.", "The surface stress is rough: in our test on one face of a metal, it went from 0.8 to 1.9 N/m with the mesh and the thickness.", "The cut breaks 15.6 In–In (2.86 to 3.26 Å), 9.4 Sm–In (3.23 to 3.26 Å) and 6.3 Co–In (2.69 Å) bonds per nm², for the two new faces together.", "The slab is bare and stoichiometric. A learned potential (PET-OMat) chose its cut and starting positions, from which r²SCAN relaxed it. A reconstruction may have been missed, and no other thickness was tried.", "The remaining notes are on the crystal's structure and ground state.", "Sm is calculated as trivalent, with its 4f electrons held in the core, so their moment and levels are left out. Its PAW file is pslibrary's, regenerated with an added f projector that was set by agreement with VASP.", "r²SCAN puts the magnetic metals Cr, Fe and Co too low in energy beside many of their compounds, so one that has been made can seem unstable, most of all where that element is among its competing phases."], "values": {"surface_energy_J_per_m2": 0.91, "work_function_eV": 4.15, "tensile_surface_stress_averaged_over_directions_N_per_m": 1.9, "outer_atoms_move_out_from_slab_middle_A": {"In": 0.13}}, "structure": {"cell": {"a": 4.564, "c": 7.507}, "sites": [["Sm", "1a", 0, 0, 0], ["Co", "1b", 0, 0, 0.5], ["In", "1c", 0.5, 0.5, 0], ["In", "4i", 0, 0.5, 0.3096]], "relaxed_in": "r²SCAN", "starting_structure": "a calculated one from the Open Quantum Materials Database", "slab": {"atoms": 35, "thickness_A": 12.2, "surface_cell": {"a": 6.45, "b": 9.9, "gamma": 90.0}}}, "ground_state": {"method": "r²SCAN", "program": "our DFT code", "energy_above_hull_meV_per_atom": 1, "magnetic_order_without_4f_moments": "none"}, "run_times": {"this_property": ["The learned potential PET-OMat, first guess at the structure, which DFT may not use (7 atoms): 12 s on 4 vCPUs (AMD EPYC).", "The learned potential PET-OMat, screening and relaxations of candidate slabs, 3 runs (at most 112 atoms): from 28 s (1 face) to 3.7 min (13 faces) on 16 vCPUs, summing to 4.7 min.", "Our DFT code, r²SCAN relaxation in a fixed cell, 4 runs (cell with vacuum): from 12 s (14 atoms, 64 k-points, 4 steps) to 71 s (21 atoms, 40 k-points, 6 steps) on 16 vCPUs, summing to 3.1 min.", "Our DFT code, r²SCAN single point, 4 runs: from 20 s (14 atoms, 720 k-points) to 1.7 min (42 atoms, 48 k-points, cell with vacuum) on 16 vCPUs, summing to 4.5 min.", "Our DFT code, r²SCAN single point, 4 runs: from 35 s (7 atoms, 1,296 k-points) to 94 s (7 atoms, 1,458 k-points) on 4 vCPUs (Intel Xeon), summing to 4.6 min.", "Together these used 3.6 vCPU-hours.", "These runs were for 4 cuts of its faces together."]}}